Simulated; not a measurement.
{"formula": "Ca2CrNbO6", "space_group": "P2_1/c", "property": "core-level shift in X-ray photoemission", "of": {"line": "Ca 2p", "reference": "calcium, in space group 225"}, "method": {"name": "r²SCAN without a U or spin–orbit coupling, with a core electron taken out of one atom in a supercell of 80 atoms, and the valence electrons relaxed (ΔSCF). Our own script subtracts the reference crystal's result", "program": "VASP 6.6.1, with our DFT code and pydefect 0.10.1 for a charged supercell's images", "known_error": "Our only tests on magnets were ten lines of Fe, Co, Ni, NiO, Co₃Sn₂S₂, CuBi₂O₄ and VN (to which r²SCAN gives moments), of which divalent Cu's lay 1.5 eV below the measured one, and the others from 0.7 below to 0.4 above, while in ionic oxides without moments most lines were about 1 eV too high."}, "notes": ["The hole leaves the supercell charged. The screening part includes a correction of +0.38 eV for its periodic images, with the electrons' permittivity of 5.6 to 5.7 that our DFT code gives in PBEsol+U.", "Counted from the valence band's top, as the known error's measurements of such crystals are too, a shift tells as much of that top as of the atom's charge. Counted from the Fermi level, as most spectra are, the line would lie higher by up to that top's real distance from the conduction band. The top is r²SCAN's, whose error differs between kinds of state, so a small shift between two crystals with unlike tops may be the functional's.", "A positive shift is a higher binding energy than the reference's. The initial-state part is from the level's depth in the ground state, and the screening part is positive where the hole is screened less well than in the reference. Satellites, vibrations and surfaces are left out.", "The level's depth is from the crystal's own cell, and the screening part from two runs of the supercell with the same settings, with the hole and without. There the hole's atom is a species of its own, and the others may have softer PAW files.", "The reference was calculated at its measured structure.", "The remaining notes are on the crystal's structure and ground state.", "In our tests on oxides, the gap in r²SCAN with a U missed measured ones by 0.5 eV on average, and was about as often too wide as too narrow.", "r²SCAN+U can choose the wrong magnetic order, or give one to a crystal that really has none."], "values": {"binding_energy_from_the_valence_band_top_eV": 345.23, "binding_energy_shift_eV": -0.97, "initial_state_part_eV": -3.27, "screening_part_eV": 2.3, "counted_from": "the valence band's top", "reference_counted_from": "the Fermi level"}, "structure": {"cell": {"a": 5.403, "b": 5.518, "c": 9.39, "beta": 124.93}, "sites": [["Ca", "4e", 0.2382, 0.0462, 0.7486], ["Cr", "2a", 0, 0, 0], ["Nb", "2d", 0.5, 0, 0.5], ["O", "4e", 0.1634, 0.2069, 0.4573], ["O", "4e", 0.2494, 0.7084, 0.4551], ["O", "4e", 0.3339, 0.0234, 0.25]], "relaxed_in": "r²SCAN+U (U = 1 eV on Cr)", "starting_structure": "a calculated one from the Open Quantum Materials Database"}, "ground_state": {"method": "r²SCAN+U", "program": "our DFT code", "energy_above_hull_meV_per_atom": 0, "magnetic_order": "antiferromagnetic"}, "notes_on_the_results": {"notes": ["The spins were started in the crystal's antiferromagnetic order, but without its U. The reference, calcium, is calculated with no moments allowed, so any shift includes what the moments themselves do."]}, "run_times": {"this_property": ["Our DFT code, PBEsol+U DFPT permittivity and Born charges with their ground state (20 atoms, 90 k-points, further k-points of its own for the field's response, spin-polarised): 1.9 min on 16 vCPUs (AMD EPYC).", "pydefect, image-charge correction: 2 s on 4 vCPUs (AMD EPYC).", "Its runs, timed or not, include those on its reference."]}}